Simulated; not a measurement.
{"title": "the first reaction of F• near the Ge–Ge chain bond of (*Ge)(*GeF)GeF₂, on Ge(110), with one F on each top Ge atom (after 1 F₂)", "sort": "an etchant's first reaction at a bond", "process": "chemical etching, by neutral molecules or atoms in a vacuum, with no ions, light or solvent", "equation": "the surface + F(g) → F (on the site's own Ge49), with the surface's Ge49–Ge57 (the named bond) parted", "notation": "A star marks an atom that is bound to the rest of the solid, a dot a dangling bond, and (g) one molecule or atom in the gas.", "surface": "Ge(110), with one F on each top Ge atom. It was made from the H-ended face, with F in place of each H. The surface had already been through (*Ge)(*GeF)₂GeF + F₂(g) → (*Ge)(*GeF)GeF₂ + *GeF₂. Each earlier step gave the lowest such product that a search found, whatever its barrier.", "molecules": ["F, fluorine atom"], "method": {"slab": "The slab was cut from the bulk crystal, with 5 atomic layers and an H-capped back. The lowest layer and its H are held. For this record DFT relaxed all but the 24 held atoms of the slab's 86 (Ge₆₀H₁₂F₁₄), in a periodic cell of 12.00 by 11.31 Å at 90° (1.36 nm²) that is 25 Å high.", "dft": "Plane-wave PAW DFT, with a cutoff of 570 eV (around which the plane waves fade out), a 2×2 mesh of k-points shifted from Γ by 0.5 and 0.5 of a step, Gaussian smearing of 0.01 eV and a dipole correction. Each gas is one molecule in a box, at the same cutoff. Structures were converged on r²SCAN+rVV10's own forces, to 0.03 eV/Å unless a doubt says otherwise, by our optimiser, in which a learned potential only chooses the next point. Each energy is then a single point with a search for lower electronic states, magnetic ones included. The values in HSE06-D3(BJ), rev-vdW-DF2 and RPBE are such single points on r²SCAN+rVV10's structures, and not those methods' own minima or saddles. RPBE has no dispersion term, so can put a state that dispersion binds, as it does a large adsorbed molecule, far too high.", "search": "Paths were searched with the potential PET-MAD (PET-MAD-S 1.6, learned from r²SCAN without spin), with D3(BJ) added. From 2 choices of reacting atoms it relaxed 111 poses with the bonds half made, tried to climb from 8 of them to saddles, and drove the bonds from 10 other starts, and found 5 paths, repeats included. The choices were of these sorts: at the reacting atom; at its neighbour. One of the lowest paths was then tried in DFT. A lower path, or another reaction altogether, may exist. Any barrier between the gas and the path's start wasn't searched for in DFT. Beside those counts, a second search from 23 new starts, with another learned potential, offered DFT no further path. Paths that begin after some other reaction were refused. That was so for 10 of the first search's tries, so another reaction may come first.", "clusters": "A value “on a cluster” is the slab's in HSE06-D3(BJ), plus the named method's less HSE06-D3(BJ)'s on H12F5Ge6, which is cut from each structure around the reacting atoms, with H on its 12 cut bonds. A gas is its own cluster. Those runs are the DFT code's, all-electron and scalar-relativistic, with the functionals in x2c-TZVPPall with added diffuse functions, and with no counterpoise correction. Whatever the cluster leaves out, such as most of a molecule's binding by dispersion, stays the hybrid's. As a test of the cut, the change from r²SCAN+rVV10 to HSE06-D3(BJ) in the reaction energy differs by 0.04 eV between cluster and slab, or 1% of that value.", "zero_point_terms": "They are harmonic, from the vibrations of 6 atoms at and around the reacting bonds, with all the others held.", "warnings": "The optimiser's points go through the program's interface for dynamics, which can warn of a trajectory's energy whenever the search jumps to an unrelated structure. A real change of electronic state at a given structure shows against its single point, and is then listed as a doubt."}, "known_errors": ["For five abstractions of H from silanes and germane by H or Br atoms in the gas, whose measured activation energies are 0.03 to 0.22 eV, r²SCAN+rVV10 and HSE06-D3(BJ) gave no barrier, and CCSD(T) on r²SCAN+rVV10's paths was 67% too low, so all missed our mark. The highest step of one atom's removal didn't predict the measured activation energies of eight whole etches of Si and SiO₂, and missed our mark. Three of those, all by halogens or their atoms, had a stage for which no path to a stable product was found, and the other five were off by 0.8 eV on average (about 80%).", "In a random 44 steps with a whole barrier, a harder search from another seed moved that by a mean 0.04 eV (3%), and lowered no highest saddle by over 0.05 eV, but in two it found only a barrier 0.3 or 0.5 eV (5 or 48%) higher. Of eight with a partial or stray path, it lowered one by 1.05 eV (75% of those barriers' mean). Of 11 with no barrier, it gave a saddle in one. ", "Energies are electronic ones, extrapolated to no smearing, with no zero-point, thermal or entropy terms and no spin–orbit coupling. They hold for this slab and coverage, and the slab's size wasn't varied for this case.", "A surface that earlier steps prepared may not be in its lowest form. ", "Only this bond was searched, so the etchant may react more easily at another. ", "An earlier step can leave the site far uphill, by up to 4 eV on diamond and SiC and about 1 eV on H-ended (110) faces of Si and Ge. The next step can relieve that strain, which may then be half or more of its reaction energy."], "doubts": ["Semilocal DFT spreads an unpaired electron too widely, which usually lowers a radical's barriers, and can remove them.", "Some of these results are doubtful; see the notes after them."], "reacting_bonds": {"mechanism_searched": "A search for the cleavage of just this bond found no path from the whole etchant and surface. So this one asked only for the radical's binding to either of its atoms, and the equation tells what followed. A further try then did find a path for that cleavage, which has a record of its own.", "how_the_search_began": "at the reacting atom", "bonds_to_form": ["Ge49–F87"]}, "outcome": "No barrier was found along this path. DFT followed it downhill to the reacted state. It starts 0.19 eV below the reactants apart, with the gas's nearest atom 3.2 Å from one of the surface's.", "values": [{"quantity": "barrier from the path's start to its end", "definition": "No saddle was found, in r²SCAN+rVV10. The other methods didn't test that.", "eV": {"r²SCAN+rVV10": 0.0}}, {"quantity": "reaction energy", "definition": "The energy of the path's end less that of the reactants apart. It's negative where the step releases energy. The product is the minimum in which this path ends, and may not be the lowest.", "eV": {"r²SCAN+rVV10": -3.31, "HSE06-D3(BJ)": -3.04, "rev-vdW-DF2": -3.41, "RPBE": -2.78, "ωB97M-V on a cluster": -3.22}, "agreement": "The slab's 3 methods with dispersion agree on the sign, and span 0.37 eV, or 11% of r²SCAN+rVV10's value. RPBE, without dispersion, has the same sign as r²SCAN+rVV10.", "zero_point_term_to_add_eV": {"r²SCAN+rVV10": 0.06}}], "states": {"about": "All of these are r²SCAN+rVV10's, unless a key names another method. An atom's number is its place in the cell, and a bonded neighbour is any atom within about 1.3 times the sum of the covalent radii, which at a saddle can be a mere contact. Energies count from the surface before the step, with any arriving gas far away. Bader's charges are left out where their basins were doubtful, and on a slab with covalent bonds between like atoms, where their signs can mislead. Löwdin's are on another scale, and are too positive by the electrons that their orbitals miss, as their mean shows. Atoms' moments are Hirshfeld's. A slab's gap and edges are those of the whole thin slab at its k-points, surface states and underside included, so they aren't the material's own. Those points omit Γ, so they can overstate even the slab's gap, and serve only to compare states. The dipole is the whole cell's, and is positive where its positive end is on top.", "in_order": [{"state": "the surface before the step", "is": "a minimum", "bonded_neighbours_Å": {"Ge49": "F73 1.74, F85 1.75, Ge45 2.43, Ge57 2.46"}, "loewdin_charges_e": {"Ge49": 1.02, "mean of all atoms": 0.03}, "gap_eV": {"r²SCAN+rVV10": 2.02, "HSE06-D3(BJ)": 2.41}, "band_edges_from_the_vacuum_eV": {"r²SCAN+rVV10": {"highest_filled": -7.6, "lowest_empty": -5.59}, "HSE06-D3(BJ)": {"highest_filled": -7.91, "lowest_empty": -5.49}}, "dipole_e_Å": -1.99}, {"state": "the arriving gas", "is": "an atom of F", "bonded_neighbours_Å": {"F87": "none"}, "loewdin_charges_e": {"F87": 0.0, "mean of all atoms": 0.0}, "moments_muB": {"molecule": 1.0, "F87": 1.0}}, {"state": "the path's start", "is": "no minimum, but the point from which DFT's free relaxation began, as the potential's search placed it", "energy_eV": -0.19, "lengths_Å": {"Ge49–F87": 3.44}}, {"state": "the path's end", "is": "a minimum", "energy_eV": -3.31, "lengths_Å": {"Ge49–F87": 1.72}, "bonded_neighbours_Å": {"Ge49": "F87 1.72, F85 1.73, F73 1.76, F86 2.30, Ge45 2.45", "F87": "Ge49 1.72"}, "loewdin_charges_e": {"Ge49": 1.43, "F87": -0.42, "mean of all atoms": 0.03}, "moments_muB": {"cell": 1.0, "Ge57": 0.39}, "gap_eV": {"r²SCAN+rVV10": 0.8, "HSE06-D3(BJ)": 1.16}, "dipole_e_Å": -2.0, "other_bonds_since_the_reactants": "Ge49–Ge57 parted"}]}, "structures": {"about": "Positions in Å of the reacting groups and the atoms that hold them, with the vacuum along +z. The minima and saddles are r²SCAN+rVV10's. The slab is periodic in its plane, so two bonded atoms may be printed a cell apart.", "the path's start": "Ge45 6.00 -0.05 13.18; Ge49 6.31 1.02 15.37; Ge57 7.97 2.84 15.32; F73 7.17 -0.28 16.15; F85 4.77 0.85 16.15; F86 5.22 3.37 16.07; F87 6.47 1.76 18.73", "the path's end": "Ge45 6.04 -0.14 13.24; Ge49 5.92 0.33 15.64; Ge57 8.00 2.78 15.16; F73 6.05 -1.37 16.10; F85 4.36 0.58 16.35; F86 5.44 2.52 15.15; F87 7.01 1.00 16.80"}, "notes_on_the_results": {"doubts": ["By the path's end, Ge49–Ge57 parted too. The search didn't ask for that, and the energies include it."]}, "run_times": ["r²SCAN+rVV10 relaxation, with the learned potential PET-MAD choosing the steps, 12 runs (84 to 87 atoms): 72 to 4,464 s each on 16 vCPUs (AMD EPYC, AMD EPYC 9755, Intel Xeon).", "r²SCAN+rVV10 single point, with a search for lower electronic states, 16 runs (84 to 87 atoms): 170 to 2,576 s each on 16 vCPUs (AMD EPYC, Intel Xeon, Intel Xeon 6975P-C, Intel Xeon Platinum 8488C).", "search for the lowest product with the learned potential PET-MAD and D3(BJ), 2 runs (86 to 87 atoms): 144 to 184 s each on 16 vCPUs (AMD EPYC, Intel Xeon).", "r²SCAN+rVV10 relaxation of a molecule in the DFT code, with the learned potential PET-MAD choosing the steps, 2 runs (1 to 2 atoms): 16 to 19 s each on 8 vCPUs (AMD EPYC).", "r²SCAN+rVV10 single point of a molecule in the DFT code, with a search for lower electronic states, 2 runs (1 to 2 atoms): 18 to 22 s each on 8 vCPUs (AMD EPYC).", "relaxations with the learned potential PET-MAD and D3(BJ) (86 atoms): 174 s on 8 vCPUs (AMD EPYC).", "search for the step's paths with the learned potential PET-MAD and D3(BJ), 2 runs (87 atoms): 509 to 2,796 s each on 16 vCPUs (AMD EPYC).", "starts for a second search with the learned potential PET-MAD and D3(BJ), 2 runs (87 atoms): 191 to 197 s each on 8 vCPUs (AMD EPYC).", "searches for saddles and their ends with a learned potential, and not DFT, 2 runs (87 atoms): 4 to 11 s each on one shared H100.", "rev-vdW-DF2 single point of a molecule in the DFT code, with a search for lower electronic states (1 atoms): 17 s on 8 vCPUs (AMD EPYC).", "RPBE single point of a molecule in the DFT code, with a search for lower electronic states (1 atoms): 8 s on 8 vCPUs (AMD EPYC).", "HSE06-D3(BJ) single point of a molecule in the DFT code, with a search for lower electronic states (1 atoms): 10 s on 8 vCPUs (AMD EPYC).", "rev-vdW-DF2 single point, with a search for lower electronic states, 6 runs (86 to 87 atoms): 131 to 509 s each on 16 vCPUs (AMD EPYC, AMD EPYC 9755, Intel Xeon).", "RPBE single point, with a search for lower electronic states, 6 runs (86 to 87 atoms): 126 to 279 s each on 16 vCPUs (AMD EPYC, AMD EPYC 9755, Intel Xeon, Intel Xeon 6975P-C).", "HSE06-D3(BJ) single point, with a search for lower electronic states, 6 runs (86 to 87 atoms): 26 to 31 s each on one H100.", "r²SCAN+rVV10 force constants by finite differences in the DFT code, 6 runs (86 to 87 atoms): 673 to 6,810 s each on 16 vCPUs (AMD EPYC, Intel Xeon).", "r²SCAN+rVV10 force constants by finite differences in the DFT code (1 atoms): 24 s on 8 vCPUs (AMD EPYC).", "r²SCAN+rVV10 search for saddles and their ends in the DFT code, with the learned potential PET-MAD choosing the steps (87 atoms): 7,192 s on 16 vCPUs (Intel Xeon).", "single points of a molecule or a capped cluster in HSE06-D3(BJ), ωB97M-V, r²SCAN+rVV10, in a triple-zeta basis, in the DFT code, 4 runs (1 to 23 atoms): 3 to 107 s each on 8 vCPUs (AMD EPYC, AMD EPYC 9755, Intel Xeon).", "search for open lines to the bond with the learned potential PET-MAD and D3(BJ) (87 atoms): 630 s on 16 vCPUs (Intel Xeon).", "r²SCAN+rVV10 search for a direct attack in the DFT code, with the learned potential PET-MAD choosing the steps, 5 runs (87 atoms): 3,684 to 12,905 s each on 16 vCPUs (AMD EPYC, Intel Xeon).", "first guesses at the step's saddles with the learned potential PET-MAD and D3(BJ) (87 atoms): 184 s on 16 vCPUs (AMD EPYC).", "relaxations with a learned potential, and not DFT (87 atoms): 31 s on one shared H100.", "checks of the proposed structures with the learned potential PET-MAD and D3(BJ) (87 atoms): 21 s on 8 vCPUs (Intel Xeon).", "search for an intact product with the learned potential PET-MAD and D3(BJ) (87 atoms): 256 s on 16 vCPUs (Intel Xeon)."]}